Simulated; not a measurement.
{"conductor": "Ir (fcc)", "boundary": "Σ9 (114)[1-10] symmetric tilt boundary", "disorientation_deg": 38.9, "guest": "Sn", "series": ["The resistance that guests add to the Σ9 (114)[1-10] symmetric tilt boundary of Ir (fcc)", "The resistance that Sn adds to conductors' grain boundaries"], "method": "Landauer transmission at zero bias between two semi-infinite perfect crystals, from plane-wave PAW DFT in our DFT code, in r²SCAN, PBEsol, LAK (the meta-GGA of Lebeda, Aschebrock and Kümmel) and PBEsol+SOC (with spin–orbit coupling), all on one structure. The junction's potential comes from a slab of 117 atoms, with about 15 Å or more of each crystal, k-points that span 38 Å or more, a Gaussian smearing of 0.1 eV and no search for lower electronic states. Each crystal's potential comes from a bulk run of its own. The plane waves fade out smoothly around 570 eV in r²SCAN, 330 eV in PBEsol, 570 eV in LAK and 330 eV in PBEsol+SOC. The conductance per area, G, is averaged over the electrons' energies at 300 K, with the atoms at rest, and is summed over 520 inequivalent k-points in r²SCAN, which the program refined. With G₁ and G₂ the perfect crystals' ballistic conductances, the specific resistance is 1/G − (1/G₁ + 1/G₂)/2, a formula that takes the arriving electrons' directions to be randomised. 1 fΩ m² is 10⁻¹⁵ Ω m². Those sizes and methods are of the cell with 3.19 guests per nm². The clean boundary has the same cutoffs, in its own repeat.", "structure_found_by": "The clean boundary is flat, ordered and at 0 K. 18,417 trials on interatomic potentials, ranked by the learned potential PET-MAD, proposed its forms. r²SCAN relaxed the best in a periodic bicrystal, whose boundaries are about 12 Å apart, and this is the lowest that ended soundly, or the simplest that ties with it. It was then set between two perfect crystals at r²SCAN's lattice, which were held at the offset of that bicrystal's grains, and r²SCAN relaxed the 23 Å between them again, in a slab with about 7 Å or more of each. At 0.8 guests per nm², a learned potential proposed the guest's sites, r²SCAN relaxed 7 of them, and the lowest sound one was taken. Each denser cell starts from that site in a smaller repeat, with no new search, so it needn't be the lowest form at its coverage, and whether it would form wasn't calculated. Every cell was relaxed as a bicrystal with guests at one of its two boundaries, whose grains could part and slide, and then between perfect crystals as the clean one was. The guests are an ordered array, and not a random one. The dilute guest had no moment over 0.1 μB, so no cell has spin.", "tests": "On 15 ordered grain boundaries in 11 conductors, 25 Å of each crystal in the slab changed the resistance by at most 0.5%. Relaxing a region about 10 Å thicker around each of those boundaries changed its resistance by at most 2%. As a second code, SIESTA with TBtrans repeated 200 of our smaller ordered boundaries in PBEsol, on the same structures and by the same formula. Of those, 95 had a guest, and 183 were drawn at random. It gave no result on 2 more. Our DFT code's whole resistance differed from SIESTA's by a median 1.3%, and by at most 20%. In seven null tests, in which the guest was the host's own atom in a shaken supercell, the resistance came within 1.5% of the clean boundary's, and our margin for a real change is twice that. Without the refined run, what the guests add in the main method moved by a median 0.2% of the clean boundary's resistance, and by at most 3%, in 51 cells of 19 cases. A null test at copper's coherent twin was then 3.6% off, so without that run the margin is 7% at a boundary that reflects under a tenth.", "lab_check": "We found no usable measurement of what a known amount of an impurity adds to a boundary's resistance. On elemental metals' clean boundaries this method missed its lab check, as in earlier studies, since real polycrystals resisted up to several times as much.", "doubts": ["Some of these results are doubtful; see the notes after them."], "the_dilute_site": {"about": "In r²SCAN, PBEsol and RPBE, on r²SCAN's structures, scaled to each method's lattice, at a fixed length and at 0 K. A negative energy favours the boundary over the guest's lowest site in the bulk. In 20 tests, twice the area moved such an energy by about 0.04 eV on average (3 to 6% of the mean size), and by 0.2 eV at most. The lab check above isn't of these energies.", "sort": "in place of Ir", "distance_from_the_boundary's_plane_A": 0.74, "segregation_energy_eV": {"r²SCAN": -1.17, "PBEsol": -1.28, "RPBE": -1.15}}, "by_coverage": [{"guests_per_nm2": 0.8, "guests'_spacing_along_their_rows_and_between_those_A": [10.9, 11.5], "doubts": ["Some of these results are doubtful; see the notes after them."], "results": {"r²SCAN": {"specific_resistance_fOhm_m2": 0.536, "conductance_per_fOhm_m2": 0.975, "perfect_crystal's_ballistic_conductance_per_fOhm_m2": 2.04, "percent_of_channels_reflected": 52.3, "program's_estimate_of_the_k_sum's_error_in_the_conductance_percent": 0.7}, "PBEsol": {"specific_resistance_fOhm_m2": 0.529, "conductance_per_fOhm_m2": 0.9863, "perfect_crystal's_ballistic_conductance_per_fOhm_m2": 2.06, "percent_of_channels_reflected": 52.1, "program's_estimate_of_the_k_sum's_error_in_the_conductance_percent": 0.8}, "LAK": {"specific_resistance_fOhm_m2": 0.557, "conductance_per_fOhm_m2": 0.9485, "perfect_crystal's_ballistic_conductance_per_fOhm_m2": 2.01, "percent_of_channels_reflected": 52.9, "program's_estimate_of_the_k_sum's_error_in_the_conductance_percent": 0.7}, "PBEsol+SOC": {"specific_resistance_fOhm_m2": 0.568, "conductance_per_fOhm_m2": 0.9238, "perfect_crystal's_ballistic_conductance_per_fOhm_m2": 1.94, "percent_of_channels_reflected": 52.5, "program's_estimate_of_the_k_sum's_error_in_the_conductance_percent": 0.8}}, "clean_boundary's_specific_resistance_fOhm_m2": {"r²SCAN": 0.55, "PBEsol": 0.543, "LAK": 0.57, "PBEsol+SOC": 0.584}, "added_resistance_fOhm_m2": {"r²SCAN": -0.014, "PBEsol": -0.014, "LAK": -0.012, "PBEsol+SOC": -0.016}, "added_as_percent_of_the_clean": {"r²SCAN": -3, "PBEsol": -3, "LAK": -2, "PBEsol+SOC": -3}, "agreement": "The change is within our margin of 3% in every method.", "in_r²SCAN": {"guest's_neighbours_within_1.25_times_its_shortest_bonds_A": {"Ir": [2.75, 2.77, 2.77, 2.77, 2.77, 2.79, 2.79, 2.9, 3.0, 3.0, 3.05]}, "widening_over_the_clean_boundary_A": 0.03, "grains'_slide_from_the_start_A": 0.07, "largest_change_in_a_distance_under_3.5_A_from_the_start_A": 0.07, "guest's_Bader_charge_e": 1.09}, "notes_on_the_results": {"doubts": ["In r²SCAN and PBEsol and LAK and PBEsol+SOC this cell or the clean one lacks the second, refined self-consistent run, so their difference is less sure."]}}, {"guests_per_nm2": 3.19, "guests'_spacing_along_their_rows_and_between_those_A": [2.7, 11.5], "doubts": ["Some of these results are doubtful; see the notes after them."], "results": {"r²SCAN": {"specific_resistance_fOhm_m2": 0.61, "conductance_per_fOhm_m2": 0.9105, "perfect_crystal's_ballistic_conductance_per_fOhm_m2": 2.05, "percent_of_channels_reflected": 55.6, "program's_estimate_of_the_k_sum's_error_in_the_conductance_percent": 0.8}, "PBEsol": {"specific_resistance_fOhm_m2": 0.598, "conductance_per_fOhm_m2": 0.9235, "perfect_crystal's_ballistic_conductance_per_fOhm_m2": 2.06, "percent_of_channels_reflected": 55.3, "program's_estimate_of_the_k_sum's_error_in_the_conductance_percent": 0.8}, "LAK": {"specific_resistance_fOhm_m2": 0.639, "conductance_per_fOhm_m2": 0.8818, "perfect_crystal's_ballistic_conductance_per_fOhm_m2": 2.02, "percent_of_channels_reflected": 56.4, "program's_estimate_of_the_k_sum's_error_in_the_conductance_percent": 0.8}, "PBEsol+SOC": {"specific_resistance_fOhm_m2": 0.639, "conductance_per_fOhm_m2": 0.8679, "perfect_crystal's_ballistic_conductance_per_fOhm_m2": 1.95, "percent_of_channels_reflected": 55.5, "program's_estimate_of_the_k_sum's_error_in_the_conductance_percent": 0.8}}, "clean_boundary's_specific_resistance_fOhm_m2": {"r²SCAN": 0.55, "PBEsol": 0.543, "LAK": 0.57, "PBEsol+SOC": 0.584}, "added_resistance_fOhm_m2": {"r²SCAN": 0.06, "PBEsol": 0.055, "LAK": 0.069, "PBEsol+SOC": 0.055}, "added_as_percent_of_the_clean": {"r²SCAN": 11, "PBEsol": 10, "LAK": 12, "PBEsol+SOC": 9}, "agreement": "All 4 methods with a value have it raise the resistance, by 9% to 12%.", "in_r²SCAN": {"guest's_neighbours_within_1.25_times_its_shortest_bonds_A": {"Sn": [2.72, 2.72], "Ir": [2.75, 2.75, 2.79, 2.8, 2.8, 2.96, 2.98, 3.14, 3.14]}, "widening_over_the_clean_boundary_A": 0.09, "grains'_slide_from_the_start_A": 0.18, "largest_change_in_a_distance_under_3.5_A_from_the_start_A": 0.18, "guest's_Bader_charge_e": 0.88}, "notes_on_the_results": {"doubts": ["In r²SCAN and PBEsol and LAK and PBEsol+SOC this cell or the clean one lacks the second, refined self-consistent run, so their difference is less sure."]}}], "the_boundary": {"about": "In r²SCAN, for the clean boundary in the periodic bicrystal. A bond joins atoms within 3.28 Å. An atom is disturbed if its neighbours lie, as a root mean square, over a tenth of the shortest bond from their places in either grain.", "lattice_constants_A": [3.845, 3.845, 3.845], "energy_J_m2": 1.63, "excess_volume_A3_per_A2": 0.31, "repeat's_area_A2": 31.4, "the_boundary's_plane_is": "no mirror or glide plane", "disturbed_atoms_per_nm2": 38.3, "net_bonds_missing_per_nm2": 19.1, "shortest_distances_A": {"bicrystal": {"Ir–Ir": 2.56}, "bulk": {"Ir–Ir": 2.72}}}, "structure_at_3.19_guests_per_nm2": {"guest's_place_among_the_atoms_between_counted_from_0": 27, "repeat_in_the_plane_A": [[2.7188, 0.0, 0.0], [0.0, 11.5349, 0.0]], "lower_crystal": {"fills_the_heights_below_A": 0.023, "vectors_A": [[-2.7188, 0.0, 0.0], [0.0, -11.5349, 0.0], [1.3594, -4.4858, 0.4531]], "atoms_A": [["Ir", 2.04, 1.372, 5.687]]}, "atoms_between_A": [["Ir", 2.04, 9.065, 0.255], ["Ir", 0.68, 4.582, 0.704], ["Ir", 2.04, 0.088, 1.158], ["Ir", 0.68, 7.15, 1.614], ["Ir", 2.04, 2.656, 2.046], ["Ir", 0.68, 9.709, 2.529], ["Ir", 2.04, 5.224, 2.965], ["Ir", 0.68, 0.733, 3.411], ["Ir", 2.04, 7.793, 3.892], ["Ir", 0.68, 3.293, 4.305], ["Ir", 2.04, 10.36, 4.807], ["Ir", 0.68, 5.878, 5.225], ["Ir", 2.04, 1.372, 5.668], ["Ir", 0.68, 8.449, 6.172], ["Ir", 2.04, 3.929, 6.532], ["Ir", 0.68, 10.976, 7.068], ["Ir", 2.04, 6.532, 7.499], ["Ir", 0.68, 1.969, 7.942], ["Ir", 2.04, 9.08, 8.498], ["Ir", 0.68, 4.606, 8.708], ["Ir", 2.04, 0.096, 9.35], ["Ir", 0.68, 7.138, 9.784], ["Ir", 2.039, 2.762, 10.063], ["Ir", 0.68, 9.671, 10.83], ["Ir", 0.68, 4.993, 11.255], ["Ir", 2.04, 7.197, 12.188], ["Ir", 0.68, 2.445, 12.268], ["Sn", 2.04, -0.002, 12.332], ["Ir", 2.04, 4.532, 13.434], ["Ir", 0.68, 9.042, 13.676], ["Ir", 2.04, 2.053, 14.467], ["Ir", 0.68, 6.528, 14.624], ["Ir", 2.04, 10.995, 15.074], ["Ir", 0.68, 3.993, 15.69], ["Ir", 2.04, 8.446, 15.979], ["Ir", 0.68, 1.319, 16.579], ["Ir", 2.04, 5.889, 16.954], ["Ir", 0.68, 10.336, 17.4], ["Ir", 2.04, 3.292, 17.913], ["Ir", 0.68, 7.81, 18.288], ["Ir", 2.04, 0.729, 18.818], ["Ir", 0.68, 5.236, 19.221], ["Ir", 2.04, 9.715, 19.664], ["Ir", 0.68, 2.658, 20.16], ["Ir", 2.04, 7.151, 20.57], ["Ir", 0.68, 0.092, 21.062], ["Ir", 2.04, 4.59, 21.494], ["Ir", 0.68, 9.069, 21.938], ["Ir", 2.04, 2.02, 22.411], ["Ir", 0.68, 6.512, 22.843], ["Ir", 2.04, 10.988, 23.313]], "upper_crystal": {"fills_the_heights_above_A": 23.536, "vectors_A": [[2.7188, 0.0, 0.0], [0.0, 11.5349, 0.0], [-1.3594, 4.4858, 0.4531]], "atoms_A": [["Ir", 0.68, 10.351, 17.419]]}}, "notes_on_the_results": {"doubts": ["Few or none of the search's random starts led straight to this form, so a lower one may well exist."]}, "run_times": ["r²SCAN relaxation between two leads, in our DFT code (81 atoms): 20 s on one H200.", "r²SCAN relaxation of a bicrystal and its third vector, in our DFT code, 2 runs (200 atoms): 287 to 831 s each on 32 vCPUs (AMD EPYC, Intel Xeon).", "r²SCAN relaxation between two leads, in our DFT code, in which at least one calculation stopped for want of memory: 535 s on 32 vCPUs (Intel Xeon).", "r²SCAN relaxation between two leads, in our DFT code (324 atoms): 90 s on one H100.", "r²SCAN transmission in our DFT code (468 atoms): 4,187 s on one H100.", "PBEsol transmission in our DFT code (468 atoms): 1,109 s on one H100.", "LAK transmission in our DFT code (468 atoms): 2,683 s on one H100.", "transmission in our DFT code, with no result as it ran out of memory: 506 s on one H100.", "PBEsol+SOC transmission in our DFT code, in which at least one calculation stopped for want of memory: 2 s on 32 vCPUs (AMD EPYC 9755).", "PBEsol+SOC transmission in our DFT code, 3 runs (117 to 468 atoms): 280 to 12,247 s each on one H100.", "r²SCAN transmission in our DFT code, 2 runs (117 atoms): 1,159 to 1,799 s each on 32 vCPUs (AMD EPYC, Intel Xeon).", "PBEsol transmission in our DFT code, 2 runs (117 atoms): 980 to 1,664 s each on 32 vCPUs (AMD EPYC, Intel Xeon).", "LAK transmission in our DFT code, 2 runs (117 atoms): 1,125 to 1,402 s each on 32 vCPUs (AMD EPYC, AMD EPYC 9755).", "r²SCAN relaxation of a bicrystal and its third vector, in our DFT code, 2 runs (50 atoms): 148 to 290 s each on 16 vCPUs (Intel Xeon).", "r²SCAN relaxation between two leads, in our DFT code (81 atoms): 220 s on 32 vCPUs (AMD EPYC)."]}